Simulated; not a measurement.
{"formula": "C10H8N2O4S", "space_group": "P-1", "property": "electric field gradients and quadrupole couplings", "method": {"name": "r²SCAN+rVV10", "program": "dft", "known_error": "In our tests on 74 crystals, 83 quadrupole couplings of various elements lay typically 10% from the measured ones, and within 25% four times in five, though small ones can be far off."}, "notes": ["The gradients are for atoms at rest. Vzz is the tensor's principal value of largest size. A coupling is the size of eQVzz/h, for the isotope's tabulated quadrupole moment Q (Stone, IAEA, INDC(NDS)-0833, 2021). A site's number counts its element's sites in the structure's order.", "Our tests had no ²H, and no ¹⁴N in a molecule. Where water or a CH₃, NH₃ or NH₄ group turns, a measured coupling is an average, and can be far smaller.", "The remaining notes are on the crystal's structure and ground state.", "In a crystal of molecules, the gap in r²SCAN+rVV10 was typically 35 to 45% narrower than by G₀W₀ in our tests."], "caution": "Some of these results are doubtful; see the notes after them.", "structure": {"cell": {"a": 6.981, "b": 8.152, "c": 9.946, "alpha": 111.55, "beta": 89.87, "gamma": 109.46}, "sites": [["C", "2i", 0.0195, 0.2485, 0.0685], ["C", "2i", 0.0521, 0.2875, 0.8034], ["C", "2i", 0.1073, 0.8666, 0.1883], ["C", "2i", 0.1228, 0.8835, 0.0562], ["C", "2i", 0.1743, 0.4008, 0.062], ["C", "2i", 0.1949, 0.4251, 0.9284], ["C", "2i", 0.2192, 0.4531, 0.6603], ["C", "2i", 0.2279, 0.4525, 0.5171], ["C", "2i", 0.3468, 0.5792, 0.9135], ["C", "2i", 0.3599, 0.5943, 0.7797], ["H", "2i", -0.0025, 0.7711, 0.8296], ["H", "2i", 0.0294, 0.7949, 0.419], ["H", "2i", 0.2146, 0.9679, 0.2848], ["H", "2i", 0.2458, 0.9988, 0.045], ["H", "2i", 0.2805, 0.505, 0.1582], ["H", "2i", 0.4533, 0.6883, 1.0085], ["H", "2i", 0.4738, 0.7106, 0.7634], ["H", "2i", 0.4855, 0.8148, 0.4312], ["O", "2i", 0.1533, 0.9444, 0.5803], ["O", "2i", 0.3339, 0.0345, 0.8209], ["O", "2i", 0.4597, 0.8721, 0.6016], ["O", "2i", 0.4857, 0.201, 0.6711], ["N", "2i", 0.0713, 0.3083, 0.6744], ["N", "2i", 0.2374, 0.4513, 0.4009], ["S", "2i", 0.349, 0.0007, 0.6691]], "relaxed_in": "r²SCAN+rVV10", "starting_structure": "a measured one from the Crystallography Open Database"}, "values": {"sites": {"C1": {"Vzz_1e21_V_per_m2": 3.66, "asymmetry": 0.17}, "C2": {"Vzz_1e21_V_per_m2": -3.13, "asymmetry": 0.45}, "C3": {"Vzz_1e21_V_per_m2": 2.84, "asymmetry": 0.48}, "C4": {"Vzz_1e21_V_per_m2": 3.87, "asymmetry": 0.1}, "C5": {"Vzz_1e21_V_per_m2": 3.17, "asymmetry": 0.37}, "C6": {"Vzz_1e21_V_per_m2": 2.87, "asymmetry": 0.32}, "C7": {"Vzz_1e21_V_per_m2": -2.13, "asymmetry": 0.17}, "C8": {"Vzz_1e21_V_per_m2": -3.15, "asymmetry": 0.04}, "C9": {"Vzz_1e21_V_per_m2": 4.46, "asymmetry": 0.14}, "C10": {"Vzz_1e21_V_per_m2": 2.86, "asymmetry": 0.55}, "H1": {"Vzz_1e21_V_per_m2": 2.83, "asymmetry": 0.02, "isotope": "2H", "quadrupole_coupling_size_MHz": 0.196, "highest_NQR_line_MHz": 0.148}, "H2": {"Vzz_1e21_V_per_m2": 2.16, "asymmetry": 0.21, "isotope": "2H", "quadrupole_coupling_size_MHz": 0.149, "highest_NQR_line_MHz": 0.12}, "H3": {"Vzz_1e21_V_per_m2": 2.74, "asymmetry": 0.08, "isotope": "2H", "quadrupole_coupling_size_MHz": 0.189, "highest_NQR_line_MHz": 0.146}, "H4": {"Vzz_1e21_V_per_m2": 2.85, "asymmetry": 0.03, "isotope": "2H", "quadrupole_coupling_size_MHz": 0.197, "highest_NQR_line_MHz": 0.149}, "H5": {"Vzz_1e21_V_per_m2": 2.76, "asymmetry": 0.05, "isotope": "2H", "quadrupole_coupling_size_MHz": 0.191, "highest_NQR_line_MHz": 0.145}, "H6": {"Vzz_1e21_V_per_m2": 2.61, "asymmetry": 0.04, "isotope": "2H", "quadrupole_coupling_size_MHz": 0.181, "highest_NQR_line_MHz": 0.137}, "H7": {"Vzz_1e21_V_per_m2": 2.82, "asymmetry": 0.08, "isotope": "2H", "quadrupole_coupling_size_MHz": 0.195, "highest_NQR_line_MHz": 0.15}, "H8": {"Vzz_1e21_V_per_m2": 2.56, "asymmetry": 0.16, "isotope": "2H", "quadrupole_coupling_size_MHz": 0.177, "highest_NQR_line_MHz": 0.14}, "O1": {"Vzz_1e21_V_per_m2": 13.4, "asymmetry": 0.05, "isotope": "17O", "quadrupole_coupling_size_MHz": 8.27, "highest_NQR_line_MHz": 2.48}, "O2": {"Vzz_1e21_V_per_m2": 12.6, "asymmetry": 0.13, "isotope": "17O", "quadrupole_coupling_size_MHz": 7.81, "highest_NQR_line_MHz": 2.34}, "O3": {"Vzz_1e21_V_per_m2": 13.2, "asymmetry": 0.18, "isotope": "17O", "quadrupole_coupling_size_MHz": 8.18, "highest_NQR_line_MHz": 2.44}, "O4": {"Vzz_1e21_V_per_m2": 14.2, "asymmetry": 0.94, "isotope": "17O", "quadrupole_coupling_size_MHz": 8.82, "highest_NQR_line_MHz": 2.36}, "N1": {"Vzz_1e21_V_per_m2": 2.83, "asymmetry": 0.14, "Vzz_axis": "at 86° to the line to its nearest atom, an H", "isotope": "14N", "quadrupole_coupling_size_MHz": 1.4, "highest_NQR_line_MHz": 1.1}, "N2": {"Vzz_1e21_V_per_m2": -8.69, "asymmetry": 0.03, "Vzz_axis": "along c (towards a neighbouring C)", "isotope": "14N", "quadrupole_coupling_size_MHz": 4.29, "highest_NQR_line_MHz": 3.25}, "S": {"Vzz_1e21_V_per_m2": 5.31, "asymmetry": 0.51, "isotope": "33S", "quadrupole_coupling_size_MHz": 8.92, "highest_NQR_line_MHz": 4.65}}}, "ground_state": {"method": "r²SCAN+rVV10", "program": "dft", "energy_above_hull_meV_per_atom": 248, "magnetic_order": "none"}, "notes_on_the_results": {"notes": ["By Löwdin's projections, N1's p orbital along the axis of Vzz holds 1.18 electrons, and the two across it 1.36 each on average; N2's p orbital along the axis of Vzz holds 1.49 electrons, and the two across it 1.08 each on average. These counts move charge from anions to cations, so they compare only between sites with like neighbours, and to about 0.03 electron. In our tests such counts followed large changes of a gradient, but not always those of about 10%.", "Where the asymmetry is near 1, Vzz's sign and axis say little."]}, "run_times": {"this_property": ["r²SCAN+rVV10 single point with electric field gradients (50 atoms, 90 k-points): 23 s on 16 vCPUs (AMD EPYC).", "r²SCAN+rVV10 single point (50 atoms, 90 k-points): 33 s on 16 vCPUs (AMD EPYC).", "Together these used 15 vCPU-minutes."]}}